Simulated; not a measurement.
{"formula": "NdNiGe3", "space_group": "Cmmm", "property": "surface energy and work function", "of": {"face": "(1 3 1)", "termination": "NiGe3, with 2 Nd at 0.45 Å beneath it as cut"}, "method": {"name": "r²SCAN on a slab", "program": "our DFT code", "known_error": "In our r²SCAN tests, work functions were 0.2 eV too low on average and up to 0.7 (37 faces of 16 crystals), and five elements' mean surface energies within 21% of measurement; compounds' are untested."}, "notes": ["The slab has no spin, so any moment that Ni would take up at the face is left out.", "The surface stress is rough: in our test on one face of a metal, it went from 0.8 to 1.9 N/m with the mesh and the thickness.", "The cut breaks 14.6 Nd–Ge (3.11 to 3.27 Å), 5.8 Nd–Ni (3.21 Å), 5.8 Ni–Ge (2.35 to 2.37 Å) and 1.5 Ge–Ge (2.54 Å) bonds per nm², for the two new faces together.", "The slab is bare and stoichiometric. A learned potential (PET-OMat) chose its cut and starting positions, from which r²SCAN relaxed it. A reconstruction may have been missed, and no other thickness was tried.", "The remaining notes are on the crystal's structure and ground state.", "Nd is calculated as trivalent, with its 4f electrons held in the core, so their moment and levels are left out. Its PAW file is pslibrary's, regenerated with an added f projector that was set by agreement with VASP."], "caution": "The crystal's structure or ground state is in some doubt; see the notes after the results.", "values": {"surface_energy_J_per_m2": 1.07, "work_function_eV": 3.91, "tensile_surface_stress_averaged_over_directions_N_per_m": -0.1, "outer_atoms_move_out_from_slab_middle_A": {"Ge": {"least": -0.41, "greatest": -0.03}, "Ni": -0.43}}, "structure": {"cell": {"a": 4.131, "b": 21.706, "c": 4.167}, "sites": [["Nd", "4i", 0, 0.1682, 0], ["Ni", "4j", 0, 0.3917, 0.5], ["Ge", "4i", 0, 0.4433, 0], ["Ge", "4j", 0, 0.0567, 0.5], ["Ge", "4j", 0, 0.2842, 0.5]], "relaxed_in": "r²SCAN", "starting_structure": "a calculated one from the Materials Project", "slab": {"atoms": 40, "thickness_A": 10.9, "surface_cell": {"a": 5.87, "b": 11.81, "gamma": 97.3}}}, "ground_state": {"method": "r²SCAN", "program": "our DFT code", "energy_above_hull_meV_per_atom": 2, "magnetic_order_without_4f_moments": "none"}, "notes_on_the_results": {"notes": ["The remaining notes are on the crystal's structure and ground state.", "Learned potentials relaxed some other structures of this formula and put them higher, and DFT didn't calculate them, so one may still be lower."]}, "run_times": {"this_property": ["The learned potential PET-OMat, first guess at the structure, which DFT may not use (10 atoms): 12 s on 4 vCPUs (AMD EPYC).", "The learned potential PET-OMat, screening and relaxations of candidate slabs, 3 runs (at most 112 atoms): from 29 s (1 face) to 2.8 min (14 faces) on 16 vCPUs (AMD EPYC), summing to 4.0 min.", "Our DFT code, r²SCAN relaxation in a fixed cell, 3 runs (cell with vacuum): from 9 s (10 atoms, 81 k-points, 3 steps) to 3.1 min (40 atoms, 28 k-points, 6 steps) on 16 vCPUs (Intel Xeon), summing to 6.2 min.", "Our DFT code, r²SCAN single point, 4 runs: from 32 s (10 atoms, 1,120 k-points) to 2.6 min (30 atoms, 70 k-points, cell with vacuum) on 16 vCPUs (Intel Xeon), summing to 5.9 min.", "Our DFT code, r²SCAN single point, 2 runs (10 atoms): 79 s (1,092 k-points) and 85 s (182 k-points, cell with vacuum) on 4 vCPUs (Intel Xeon).", "Together these used 4.5 vCPU-hours.", "These runs were for 3 cuts of its faces together."]}}